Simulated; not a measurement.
{"formula": "RbCu2VS4", "space_group": "Ama2", "property": "the gap and the moments in a hybrid functional", "method": {"name": "a hybrid functional, starting from the crystal as relaxed in r²SCAN", "program": "dft", "settings": {"hybrid": "r2SCANh"}, "run_in": "r²SCANh", "as_run": ["The DFT code calculated the crystal as relaxed in r²SCAN, with no atom moved, in r²SCANh, which has 10% exact exchange at every range, with the rest of exchange and correlation from r²SCAN."], "in_general": "Bands and any moments are made self-consistent in the hybrid from the ground state's magnetic order, with atoms held and without spin–orbit coupling. The less a crystal screens, the more exact exchange it needs. In our tests against 125 nonmagnetic solids' measured gaps, HSE06 was mostly nearer where PBE0 gave under 5 eV, which averaged 0.5 too wide. PBE0 was nearer above. Beyond 6.5 eV both fell short. The DFT code gives the levels and the moments, and our own scripts find the band edges among them."}, "notes": ["The DFT code calculated the crystal as relaxed in r²SCAN, with no atom moved, in r²SCANh, which has 10% exact exchange at every range, with the rest of exchange and correlation from r²SCAN."], "structure": {"cell": {"a": 7.404, "b": 18.397, "c": 5.391}, "sites": [["Rb", "4b", 0.25, 0.1826, 0], ["Cu", "4a", 0, 0, 0.2629], ["Cu", "4b", 0.25, 0.396, 0.2464], ["V", "4b", 0.25, 0.3934, 0.7468], ["S", "4b", 0.25, 0.2991, 0.5096], ["S", "4b", 0.25, 0.4927, 0.5137], ["S", "8c", 0.0095, 0.3942, 0.9814]], "relaxed_in": "r²SCAN", "starting_structure": "a measured one from the Crystallography Open Database"}, "values": {"band_gap_by_r²SCANh_in_eV": 1.96}, "notes_on_the_results": {"notes": ["Band gap (r²SCANh): 1.96 eV, indirect, from the zone-boundary point k = (0, 0.5, 0.5) to Γ. The least direct gap is 2.06 eV, at the zone-boundary point k = (0, 0.5, 0.5). r²SCAN's own gap is 1.28 eV, and its least direct gap is 1.39 eV. Here k is in the reciprocal axes of the conventional cell."]}, "run_times": {"this_calculation": ["r²SCANh single point with band energies (16 atoms, 48 k-points, bands at 1 k-point): 69 s on 16 vCPUs (AMD EPYC)."]}}